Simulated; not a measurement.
{"formula": "SrTe2F10", "space_group": "C2/c", "property": "point defect", "of": {"defect": "interstitial Te"}, "method": {"name": "r²SCAN+rVV10 supercell at one k-point, searched from several starting structures in PBEsol, corrected for its size, and set against HSE06's band edges", "program": "VASP 6.6.1, with our DFT code for the band edges and the permittivity, and pydefect 0.10.1 for the correction"}, "notes": ["Charges from +4 to +2 were calculated, in a supercell of 78 atoms whose images lie 9.8 Å apart. There, at one mean-value k-point, away from Γ, VASP relaxed eleven defect structures with PBEsol, and then, with r²SCAN+rVV10, the best at each charge that the defect held. A relaxation stops, often at its first step in the second functional, once it is predicted to gain under 4 meV more in the first or 8 meV in the second, and that gain is counted. One that runs out of steps may have up to 50 meV left. The size correction (after Kumagai and Oba) uses a static permittivity of 7.6 to 13.2 by axis.", "Only its likeliest places were calculated, so a lower one may have been missed. Only the nearest neighbours are listed, so longer bonds may be left out.", "The remaining notes are on the crystal's structure and ground state.", "The gap of a halide in r²SCAN+rVV10 is typically 25 to 35% too narrow, by our tests."], "caution": "Some of these results are doubtful; see the notes after them.", "structure": {"cell": {"a": 16.938, "b": 4.642, "c": 9.758, "beta": 110.91}, "sites": [["Sr", "4e", 0, 0.0509, 0.25], ["Te", "8f", 0.1578, 0.4648, 0.5598], ["F", "8f", 0.0587, 0.251, 0.5502], ["F", "8f", 0.0692, 0.4181, 0.8636], ["F", "8f", 0.1055, 0.2657, 0.1567], ["F", "8f", 0.1653, 0.1006, 0.4532], ["F", "8f", 0.2019, 0.2629, 0.7459]], "relaxed_in": "r²SCAN+rVV10", "starting_structure": "a calculated one from the Open Quantum Materials Database"}, "values": {"stable_charges": null, "transition_levels": null, "formation_energy_with_fermi_level_at_valence_band_top_eV": null, "formation_energy_with_fermi_level_in_mid_gap_eV": null}, "ground_state": {"method": "r²SCAN+rVV10", "program": "our DFT code", "energy_above_hull_meV_per_atom": 0, "magnetic_order": "none"}, "notes_on_the_results": {"notes": ["The band edges are HSE06's, by our DFT code, 6.6 eV apart. Aligned by the mean electrostatic potential, HSE06's valence-band top lies 0.64 eV below r²SCAN+rVV10's, and its conduction-band bottom 0.41 eV above r²SCAN+rVV10's, whose gap is 5.51 eV with the supercell's settings. These values leave out spin–orbit coupling, which narrows the ground state's gap by 0.10 eV. Unless it is said below, a deep level stays put while those edges move, so its depth changes by that edge's shift.", "The defect's levels aren't settled, since at a charge of +4, +3 and +2 the whole cell rearranged. Started from the same rearrangement, the perfect supercell gains nothing that matters in PBEsol, so the rearrangement is the defect's own, and reaches too far for this cell.", "The study goes on without counting those runs of the defect, so none of the numbers below is settled. That leaves no calculated state at a charge of +3 and +2, though one there may be stable. It may lie far lower, so any formation energy below may be far too high, and any charge beyond those that were calculated is a guess. As the Fermi level rises through the gap, the defect's charge goes from +4 to +3, then +2, then +1, then 0. (+4/+3) isn't settled: at a charge of +3, a state that holds its electron may be missing. (+3/+2) isn't settled: at a charge of +3, a state that holds its electron may be missing. (+2/+1) isn't settled: at a charge of +2, a state that holds its electron may be missing. (+1/0) isn't settled: at a charge of +1, a further electron may well be held like the one before it, but this method can't show by how much. It isn't known whether the defect can turn negative.", "At a charge of +4, it has 4 F at 1.98 to 2.23 Å, and one F atom has moved 1.1 Å towards it.", "Formation energy, not settled: 9.20 eV with the Fermi level in mid-gap (−3.92 eV at the valence-band top and 21.37 eV or less at the conduction-band bottom), under the conditions of growth that favour the defect most, with a chemical potential, counted from the element at 0 K, of 0.00 eV for Te, in equilibrium with elemental Te. Under the conditions that favour it least, it costs 3.66 eV more. Where the energy is below zero, the defect would form until it had moved the Fermi level.", "At a charge of +4, +3 and +2 at least one starting structure didn't settle, or rearranged the whole cell, and is left out. The search stops at a charge of +4, though the defect has more electrons to lose. So a level may be missing, and the formation energy too high where the Fermi level is low. Not every starting structure settled in the search for a distortion that traps an electron at a charge of +4, so a lower state at a charge of +3 may have been missed.", "These further numbers aren't settled. States at a charge of +4, +3 and +2 aren't counted, since the whole cell rearranged. If they are counted, then by r²SCAN+rVV10's own states, at +4, +3 and +2, the metastable (+3/+2) lies 1.12 eV above the valence-band top, (+4/+2) lies 2.27 eV above the valence-band top, the metastable (+4/+3) lies 3.13 eV below the conduction-band bottom and the uncounted state at a charge of +3 misses being stable by 1.15 eV. The formation energy in mid-gap is then 4.67 eV, under the conditions of growth that favour the defect most."], "on_the_method": {"known_error": "This sort of defect wasn't checked systematically, but donors' levels deeper than 0.1 eV were 0.4 eV from measured ones on average, and anion vacancies' 0.6 eV; formation energies were 0.5 eV off for Schottky and Frenkel pairs, nearly all in halides, and a like calculation of neutral oxygen vacancies was 0.8 eV off."}}, "run_times": {"this_property": ["Our DFT code, r²SCAN single point (26 atoms, 36 k-points): 19 s on 4 vCPUs (AMD EPYC).", "Our DFT code, r²SCAN single point (26 atoms, 108 k-points): 11 s on 16 vCPUs (AMD EPYC).", "Our DFT code, r²SCAN single point with band energies, 3 runs (26 atoms, 36 k-points): from 8 s (bands at 15 k-points) to 17 s (bands at 33 k-points) on 16 vCPUs (AMD EPYC), summing to 38 s.", "Our DFT code, HSE06 single point with band energies (26 atoms, 16 k-points, bands at 4 k-points): 89 s on 16 vCPUs (AMD EPYC).", "Our DFT code, r²SCAN single point with band energies (26 atoms, 60 k-points, bands at 4 k-points): 8 s on 16 vCPUs (AMD EPYC).", "Our DFT code, r²SCAN DFPT Γ-point phonons, permittivity and Born charges with their ground state (26 atoms, 36 k-points, further k-points of its own for the field's response): 61 s on 16 vCPUs (AMD EPYC).", "pydefect, finite-size charge corrections, 21 runs: 2 to 8 s each on 4 vCPUs, summing to 70 s.", "Its runs, timed or not, include those on the perfect crystal, and any on an element, but not those behind its hull of competing phases."]}}